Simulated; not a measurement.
{"formula": "Ba2CaO2F2", "space_group": "I4/mmm", "property": "band gap", "method": {"name": "HSE06, without phonons or spin–orbit coupling, but for the values that name the coupling", "program": "dft", "known_error": "In our tests on crystals other than halides to which it gave 4 to 6 eV, HSE06 missed 14 measured band gaps by 0.4 eV on average, nearly always too narrow, and 28 edges of absorption by as much, either way."}, "notes": ["Coordinates of k are in the reciprocal axes of the conventional cell."], "structure": {"cell": {"a": 4.445, "c": 13.334}, "sites": [["Ba", "4e", 0, 0, 0.3749], ["Ca", "2a", 0, 0, 0], ["O", "4c", 0, 0.5, 0], ["F", "4e", 0, 0, 0.1795]], "relaxed_in": "r²SCAN", "starting_structure": "a calculated one from the Alexandria database"}, "values": {"band_gap_eV": 4.28, "gap_type": "direct", "valence_top_at": "Γ", "conduction_bottom_at": "Γ", "least_direct_gap_eV": 4.28, "band_gap_with_spin_orbit_eV": 4.27}, "ground_state": {"method": "r²SCAN", "program": "dft", "energy_above_hull_meV_per_atom": 96, "band_gap_eV": 3.28, "magnetic_order": "none"}, "notes_on_the_results": {"notes": ["The valence bands are as high at the zone-boundary point k = (0, 0, 1), to within 0.01 eV.", "The gap with spin–orbit coupling is HSE06's, less the 0.01 eV that the coupling takes from the gap in r²SCAN on this structure."]}, "run_times": {"this_property": ["HSE06 single point with band energies (7 atoms, 75 k-points, bands at 2 k-points): 5 s on 16 vCPUs (AMD EPYC).", "r²SCAN+SOC single point with band energies (7 atoms, 75 k-points, with a search for the band edges over many further k-points): 8 s on 16 vCPUs (AMD EPYC).", "Together these used 3.5 vCPU-minutes.", "Of these, the runs added for a study of the band edges with spin–orbit coupling (methods run: r²SCAN+SOC) used 2.1 vCPU-minutes.", "A calculation may also rest on runs that weren't added for it."]}}